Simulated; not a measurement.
{"formula": "Y4Bi2S9", "space_group": "P-3c1", "property": "Bader charges", "method": {"name": "r²SCAN+rVV10, with Bader's analysis of the density", "program": "our DFT code", "known_error": "In our tests on over 100 crystals, our DFT code's and VASP's mean charges of an element differed by 0.01 e in the median, and by about 0.3 e at most, in perchlorates, where our DFT code's match a calculation with all the electrons."}, "notes": ["Sites are numbered by element in the order of the structure's list, and are given only where an element's atoms differ by 0.05 e or more.", "A Bader charge is not an oxidation state: in a salt it's usually smaller, and in an alloy it also counts how the atoms share the space.", "Our own script averages the atoms' charges, and gives any maximum of the density on a bond between two like atoms of a non-metal or metalloid to those atoms.", "The values leave out spin–orbit coupling.", "The remaining notes are on the crystal's structure and ground state.", "Without spin–orbit coupling, the gap in r²SCAN+rVV10 of a compound of Pb, Bi or Po can be far wider than the real one, as it is in PbTe and Bi₂Te₃.", "With spin–orbit coupling a gap in r²SCAN+rVV10 is usually too narrow, so it needn't be nearer the real one than the gap without."], "values": {"mean_charges_e": {"Y": 2.05, "Bi": 1.45, "S": -1.23}, "charges_of_unlike_sites_e": {"S1": -1.18, "S2": -1.26}, "mean_basin_volumes_Å3": {"Y": 14.8, "Bi": 22.2, "S": 31.4}}, "structure": {"cell": {"a": 6.946, "c": 18.484}, "sites": [["Y", "4d", "1/3", "2/3", 0.017], ["Y", "4d", "1/3", "2/3", 0.3157], ["Bi", "4c", 0, 0, 0.1479], ["S", "6f", 0.3064, 0, 0.25], ["S", "12g", 0.0303, 0.3755, 0.9162]], "relaxed_in": "r²SCAN+rVV10", "starting_structure": "a calculated one from the Alexandria database"}, "ground_state": {"method": "r²SCAN+rVV10", "program": "our DFT code", "energy_above_hull_meV_per_atom": 40, "magnetic_order": "none"}, "run_times": {"this_property": ["Our DFT code, r²SCAN+rVV10 single point with Bader charges (30 atoms, 54 k-points): 18 s on 16 vCPUs (AMD EPYC)."]}}